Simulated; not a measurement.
{"formula": "Ba2Ag2In", "space_group": "P4/mbm", "property": "orbital make-up of the electronic states", "method": {"name": "r²SCAN, with Löwdin's projections of the states", "program": "our DFT code", "known_error": "In our tests on 61 crystals, our DFT code and VASP agreed within 0.05 eV on a centre and 1 point on a share nine times in ten, but another choice of orbitals often changes a share by 10 to 60% of itself, and typically moves a centre by 0.1 eV, or by 0.3 for an early metal's d and 0.7 for a metal's p."}, "notes": ["Our DFT code projects the states on free atoms' orbitals, made orthogonal by Löwdin's method, and our own script averages over energy, so counts and shares are approximate.", "A shell's centre is the mean energy of the middle 80% of its filled states, over all its element's atoms, and its marks are the means around their 10% and 90% points. Its count includes its share of the bonds, so a formally empty shell has one too.", "Energies are from the Fermi level, and states are counted down to −12 eV, or −17 for Ba 5p, In 5s and In 5p. A shell may have gaps between its marks, so its centre is a mean and needn't be a level. Weight in a distant band can pull a mark far out, and the centre too.", "Densities of states are of both spins, and are converged to about 5%, except beside narrow peaks and in dips. Those at the Fermi level are averaged over about 0.1 eV, so beside a steep edge they take in its tail.", "The rest of the states lies in shells that aren't named, such as most elements' outer s, or in no orbital, as between the atoms. Most metals' empty p shells aren't projected on, so their neighbours' counts and shares take in part of that weight.", "The empty d shell of Ba is projected on for the shares, and not for the counts.", "The d shell of Ba is wide enough to take in part of the neighbours' states, so its weight at the Fermi level can be too high.", "These states are calculated without spin–orbit coupling, which would split Ba 5p and In 5p."], "structure": {"cell": {"a": 8.492, "c": 4.531}, "sites": [["Ba", "4g", 0.1843, 0.6843, 0], ["Ag", "4h", 0.3832, 0.8832, 0.5], ["In", "2b", 0, 0, 0.5]], "relaxed_in": "r²SCAN", "starting_structure": "a calculated one from the Alexandria database"}, "values": {"filled_shells": {"Ba 5p": {"electrons_per_atom": 6.0, "centre_eV": -14.07, "lower_mark_eV": -14.3, "upper_mark_eV": -13.9}, "Ag 4d": {"electrons_per_atom": 9.9, "centre_eV": -4.98, "lower_mark_eV": -5.5, "upper_mark_eV": -4.5}, "In 5s": {"electrons_per_atom": 1.7, "centre_eV": -4.96, "lower_mark_eV": -5.9, "upper_mark_eV": -2.4}, "In 5p": {"electrons_per_atom": 2.8, "centre_eV": -1.12, "lower_mark_eV": -4.3, "upper_mark_eV": -0.1}}, "states_at_the_fermi_level_per_eV_per_atom": 0.75, "mean_states_per_eV_per_atom_in_ranges_from_the_fermi_level": {"−1.5 to 0 eV": 0.48, "−0.3 to 0 eV": 0.75, "0 to 0.3 eV": 0.62, "0 to 1.5 eV": 0.71}, "shares_at_the_fermi_level_percent": {"Ba 5d": 42, "In 5p": 37, "Ag 4d": 2, "In 5s": 1, "the rest": 18}, "states_at_the_fermi_level_per_eV_per_atom_of_its_element": {"Ba 5d": 0.79, "Ag 4d": 0.035, "In 5s": 0.045, "In 5p": 1.39}}, "ground_state": {"method": "r²SCAN", "program": "our DFT code", "energy_above_hull_meV_per_atom": 82, "magnetic_order": "none"}, "notes_on_the_results": {"notes": ["Within 1.5 eV of the Fermi level the density of states, per eV and atom and averaged over about 0.1 eV, is highest (0.90) at +1.20 eV. Within 1.5 eV of the Fermi level it is lowest (0.28) at −1.00 eV.", "The remaining notes are on the crystal's structure and ground state.", "Another structure of this formula, one from Alexandria in space group Immm, lies 53 meV per atom below the crystal."]}, "run_times": {"this_property": ["Our DFT code, r²SCAN single point with density of states, 2 runs (10 atoms, 200 k-points, 960-point k-mesh for the density of states): 30 to 39 s each on 16 vCPUs (Intel Xeon).", "Of these, the runs added for the analysis of the shells (methods run: r²SCAN) used 8.0 vCPU-minutes.", "Of these, the runs added for the analysis of the Fermi level (methods run: r²SCAN) used 10 vCPU-minutes.", "A calculation may also rest on runs that weren't added for it."]}}